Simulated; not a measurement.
{"formula": "ZnS", "space_group": "P3m1", "property": "electric field gradients and quadrupole couplings", "method": {"name": "r²SCAN", "program": "dft", "known_error": "In our tests on 74 crystals, 83 quadrupole couplings of various elements lay typically 10% from the measured ones, and within 25% four times in five, though small ones can be far off."}, "notes": ["The gradients are for atoms at rest. Vzz is the tensor's principal value of largest size. A coupling is the size of eQVzz/h, for the isotope's tabulated quadrupole moment Q (Stone, IAEA, INDC(NDS)-0833, 2021). A site's number counts its element's sites in the structure's order.", "The remaining notes are on the crystal's structure and ground state.", "The gap in r²SCAN is typically 20 to 30% too narrow, by our tests."], "structure": {"cell": {"a": 3.81, "c": 62.266}, "sites": [["Zn", "1a", 0, 0, 0], ["Zn", "1a", 0, 0, 0.1001], ["Zn", "1a", 0, 0, 0.2501], ["Zn", "1a", 0, 0, 0.4001], ["Zn", "1a", 0, 0, 0.55], ["Zn", "1a", 0, 0, 0.6501], ["Zn", "1a", 0, 0, 0.8], ["Zn", "1b", "1/3", "2/3", 0.05], ["Zn", "1b", "1/3", "2/3", 0.2], ["Zn", "1b", "1/3", "2/3", 0.3001], ["Zn", "1b", "1/3", "2/3", 0.45], ["Zn", "1b", "1/3", "2/3", 0.6], ["Zn", "1b", "1/3", "2/3", 0.75], ["Zn", "1b", "1/3", "2/3", 0.9], ["Zn", "1c", "2/3", "1/3", 0.1501], ["Zn", "1c", "2/3", "1/3", 0.3501], ["Zn", "1c", "2/3", "1/3", 0.5], ["Zn", "1c", "2/3", "1/3", 0.7], ["Zn", "1c", "2/3", "1/3", 0.8499], ["Zn", "1c", "2/3", "1/3", 0.95], ["S", "1a", 0, 0, 0.0375], ["S", "1a", 0, 0, 0.1376], ["S", "1a", 0, 0, 0.2876], ["S", "1a", 0, 0, 0.4375], ["S", "1a", 0, 0, 0.5874], ["S", "1a", 0, 0, 0.6875], ["S", "1a", 0, 0, 0.8375], ["S", "1b", "1/3", "2/3", 0.0876], ["S", "1b", "1/3", "2/3", 0.2375], ["S", "1b", "1/3", "2/3", 0.3376], ["S", "1b", "1/3", "2/3", 0.4875], ["S", "1b", "1/3", "2/3", 0.6376], ["S", "1b", "1/3", "2/3", 0.7875], ["S", "1b", "1/3", "2/3", 0.9375], ["S", "1c", "2/3", "1/3", 0.1875], ["S", "1c", "2/3", "1/3", 0.3876], ["S", "1c", "2/3", "1/3", 0.5375], ["S", "1c", "2/3", "1/3", 0.7375], ["S", "1c", "2/3", "1/3", 0.8874], ["S", "1c", "2/3", "1/3", 0.9875]], "relaxed_in": "r²SCAN", "starting_structure": "a calculated one from the Materials Project"}, "values": {"sites": {"Zn1": {"Vzz_1e21_V_per_m2": 0.024, "asymmetry": 0.0, "Vzz_axis": "along c (towards a neighbouring S)", "isotope": "67Zn", "quadrupole_coupling_size_MHz": 0.072, "highest_NQR_line_MHz": 0.022}, "Zn2": {"Vzz_1e21_V_per_m2": 0.039, "asymmetry": 0.0, "Vzz_axis": "along c (towards a neighbouring S)", "isotope": "67Zn", "quadrupole_coupling_size_MHz": 0.114, "highest_NQR_line_MHz": 0.034}, "Zn3": {"Vzz_1e21_V_per_m2": -0.078, "asymmetry": 0.0, "Vzz_axis": "along c (towards a neighbouring S)", "isotope": "67Zn", "quadrupole_coupling_size_MHz": 0.231, "highest_NQR_line_MHz": 0.069}, "Zn4": {"Vzz_1e21_V_per_m2": 0.006, "asymmetry": 0.0, "Vzz_axis": "along c (towards a neighbouring S)", "isotope": "67Zn", "quadrupole_coupling_size_MHz": 0.018, "highest_NQR_line_MHz": 0.006}, "Zn5": {"Vzz_1e21_V_per_m2": 0.024, "asymmetry": 0.0, "Vzz_axis": "along c (towards a neighbouring S)", "isotope": "67Zn", "quadrupole_coupling_size_MHz": 0.071, "highest_NQR_line_MHz": 0.021}, "Zn6": {"Vzz_1e21_V_per_m2": 0.039, "asymmetry": 0.0, "Vzz_axis": "along c (towards a neighbouring S)", "isotope": "67Zn", "quadrupole_coupling_size_MHz": 0.116, "highest_NQR_line_MHz": 0.035}, "Zn7": {"Vzz_1e21_V_per_m2": 0.006, "asymmetry": 0.0, "Vzz_axis": "along c (towards a neighbouring S)", "isotope": "67Zn", "quadrupole_coupling_size_MHz": 0.017, "highest_NQR_line_MHz": 0.005}, "Zn8": {"Vzz_1e21_V_per_m2": -0.079, "asymmetry": 0.0, "Vzz_axis": "along c (towards a neighbouring S)", "isotope": "67Zn", "quadrupole_coupling_size_MHz": 0.234, "highest_NQR_line_MHz": 0.07}, "Zn9": {"Vzz_1e21_V_per_m2": 0.023, "asymmetry": 0.0, "Vzz_axis": "along c (towards a neighbouring S)", "isotope": "67Zn", "quadrupole_coupling_size_MHz": 0.069, "highest_NQR_line_MHz": 0.021}, "Zn10": {"Vzz_1e21_V_per_m2": 0.039, "asymmetry": 0.0, "Vzz_axis": "along c (towards a neighbouring S)", "isotope": "67Zn", "quadrupole_coupling_size_MHz": 0.114, "highest_NQR_line_MHz": 0.034}, "Zn11": {"Vzz_1e21_V_per_m2": 0.006, "asymmetry": 0.0, "Vzz_axis": "along c (towards a neighbouring S)", "isotope": "67Zn", "quadrupole_coupling_size_MHz": 0.019, "highest_NQR_line_MHz": 0.006}, "Zn12": {"Vzz_1e21_V_per_m2": -0.078, "asymmetry": 0.0, "Vzz_axis": "along c (towards a neighbouring S)", "isotope": "67Zn", "quadrupole_coupling_size_MHz": 0.229, "highest_NQR_line_MHz": 0.069}, "Zn13": {"Vzz_1e21_V_per_m2": 0.007, "asymmetry": 0.0, "Vzz_axis": "along c (towards a neighbouring S)", "isotope": "67Zn", "quadrupole_coupling_size_MHz": 0.021, "highest_NQR_line_MHz": 0.006}, "Zn14": {"Vzz_1e21_V_per_m2": -0.079, "asymmetry": 0.0, "Vzz_axis": "along c (towards a neighbouring S)", "isotope": "67Zn", "quadrupole_coupling_size_MHz": 0.232, "highest_NQR_line_MHz": 0.07}, "Zn15": {"Vzz_1e21_V_per_m2": 0.008, "asymmetry": 0.0, "Vzz_axis": "along c (towards a neighbouring S)", "isotope": "67Zn", "quadrupole_coupling_size_MHz": 0.023, "highest_NQR_line_MHz": 0.007}, "Zn16": {"Vzz_1e21_V_per_m2": 0.008, "asymmetry": 0.0, "Vzz_axis": "along c (towards a neighbouring S)", "isotope": "67Zn", "quadrupole_coupling_size_MHz": 0.024, "highest_NQR_line_MHz": 0.007}, "Zn17": {"Vzz_1e21_V_per_m2": 0.007, "asymmetry": 0.0, "Vzz_axis": "along c (towards a neighbouring S)", "isotope": "67Zn", "quadrupole_coupling_size_MHz": 0.019, "highest_NQR_line_MHz": 0.006}, "Zn18": {"Vzz_1e21_V_per_m2": 0.009, "asymmetry": 0.0, "Vzz_axis": "along c (towards a neighbouring S)", "isotope": "67Zn", "quadrupole_coupling_size_MHz": 0.025, "highest_NQR_line_MHz": 0.008}, "Zn19": {"Vzz_1e21_V_per_m2": 0.024, "asymmetry": 0.0, "Vzz_axis": "along c (towards a neighbouring S)", "isotope": "67Zn", "quadrupole_coupling_size_MHz": 0.07, "highest_NQR_line_MHz": 0.021}, "Zn20": {"Vzz_1e21_V_per_m2": 0.037, "asymmetry": 0.0, "Vzz_axis": "along c (towards a neighbouring S)", "isotope": "67Zn", "quadrupole_coupling_size_MHz": 0.11, "highest_NQR_line_MHz": 0.033}, "S1": {"Vzz_1e21_V_per_m2": 0.077, "asymmetry": 0.0, "isotope": "33S", "quadrupole_coupling_size_MHz": 0.129, "highest_NQR_line_MHz": 0.065}, "S2": {"Vzz_1e21_V_per_m2": 0.012, "asymmetry": 0.0, "isotope": "33S", "quadrupole_coupling_size_MHz": 0.021, "highest_NQR_line_MHz": 0.01}, "S3": {"Vzz_1e21_V_per_m2": 0.2, "asymmetry": 0.0, "isotope": "33S", "quadrupole_coupling_size_MHz": 0.336, "highest_NQR_line_MHz": 0.168}, "S4": {"Vzz_1e21_V_per_m2": 0.0}, "S5": {"Vzz_1e21_V_per_m2": 0.078, "asymmetry": 0.0, "isotope": "33S", "quadrupole_coupling_size_MHz": 0.131, "highest_NQR_line_MHz": 0.066}, "S6": {"Vzz_1e21_V_per_m2": 0.013, "asymmetry": 0.0, "isotope": "33S", "quadrupole_coupling_size_MHz": 0.022, "highest_NQR_line_MHz": 0.011}, "S7": {"Vzz_1e21_V_per_m2": 0.0}, "S8": {"Vzz_1e21_V_per_m2": 0.199, "asymmetry": 0.0, "isotope": "33S", "quadrupole_coupling_size_MHz": 0.334, "highest_NQR_line_MHz": 0.167}, "S9": {"Vzz_1e21_V_per_m2": 0.077, "asymmetry": 0.0, "isotope": "33S", "quadrupole_coupling_size_MHz": 0.129, "highest_NQR_line_MHz": 0.065}, "S10": {"Vzz_1e21_V_per_m2": 0.013, "asymmetry": 0.0, "isotope": "33S", "quadrupole_coupling_size_MHz": 0.022, "highest_NQR_line_MHz": 0.011}, "S11": {"Vzz_1e21_V_per_m2": 0.0}, "S12": {"Vzz_1e21_V_per_m2": 0.2, "asymmetry": 0.0, "isotope": "33S", "quadrupole_coupling_size_MHz": 0.337, "highest_NQR_line_MHz": 0.169}, "S13": {"Vzz_1e21_V_per_m2": 0.0}, "S14": {"Vzz_1e21_V_per_m2": 0.2, "asymmetry": 0.0, "isotope": "33S", "quadrupole_coupling_size_MHz": 0.335, "highest_NQR_line_MHz": 0.167}, "S15": {"Vzz_1e21_V_per_m2": 0.0}, "S16": {"Vzz_1e21_V_per_m2": 0.0}, "S17": {"Vzz_1e21_V_per_m2": 0.0}, "S18": {"Vzz_1e21_V_per_m2": 0.0}, "S19": {"Vzz_1e21_V_per_m2": 0.077, "asymmetry": 0.0, "isotope": "33S", "quadrupole_coupling_size_MHz": 0.129, "highest_NQR_line_MHz": 0.065}, "S20": {"Vzz_1e21_V_per_m2": 0.012, "asymmetry": 0.0, "isotope": "33S", "quadrupole_coupling_size_MHz": 0.021, "highest_NQR_line_MHz": 0.01}}}, "ground_state": {"method": "r²SCAN", "program": "dft", "energy_above_hull_meV_per_atom": 0, "magnetic_order": "none"}, "notes_on_the_results": {"notes": ["At S4, S7, S11, S13, S15, S16, S17 and S18, Vzz is under 0.005 in size, and is counted as zero."]}, "run_times": {"this_property": ["r²SCAN single point with electric field gradients (40 atoms, 100 k-points): 38 s on 16 vCPUs (AMD EPYC)."]}}